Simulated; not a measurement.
{"formula": "K3U2TiS6", "space_group": "C2/m", "property": "Bader charges", "method": {"name": "r²SCAN, with Bader's analysis of the density", "program": "our DFT code", "known_error": "In our tests on over 100 crystals, our DFT code's and VASP's mean charges of an element differed by 0.01 e in the median, and by about 0.3 e at most, in perchlorates, where our DFT code's match a calculation with all the electrons."}, "notes": ["A Bader charge is not an oxidation state: in a salt it's usually smaller, and in an alloy it also counts how the atoms share the space.", "Our own script averages the atoms' charges, and gives any maximum of the density on a bond between two like atoms of a non-metal or metalloid to those atoms.", "Electrons between the atoms, as in an electride, count as an atom's unless the density has a maximum there.", "The values leave out spin–orbit coupling.", "The remaining notes are on the crystal's structure and ground state.", "A partly filled 5f shell has several states in r²SCAN, and a calculation can end in one that is up to 0.1 eV per atom above the lowest, with another gap and another ranking of the magnetic orders.", "The ground state's moments on uranium are the spins alone, without the orbital moments that spin–orbit coupling brings. The real moments on uranium, and their order, may be quite different, or they may vanish.", "r²SCAN puts the filled 5f levels of uranium too high and the empty ones too low, which can close a gap, and then makes its magnetic order unreliable.", "Without a U, r²SCAN can turn an insulating sulfide or selenide with moments into a metal, as r²SCAN did GaV₄S₈ in our tests, though most such metals had no gap in HSE06 either.", "r²SCAN can give a metal moments that are too large, or that the real one lacks, and can choose the wrong order."], "caution": "The crystal's structure or ground state is in some doubt; see the notes after the results.", "structure": {"cell": {"a": 6.895, "b": 11.943, "c": 7.686, "beta": 107.41}, "sites": [["K", "2a", 0, 0, 0], ["K", "4g", 0, 0.3331, 0], ["U", "4h", 0, 0.1667, 0.5], ["Ti", "2d", 0, 0.5, 0.5], ["S", "4i", 0.2486, 0, 0.7002], ["S", "8j", 0.2259, 0.3409, 0.7004]], "relaxed_in": "r²SCAN", "starting_structure": "a calculated one from the Alexandria database"}, "values": {"mean_charges_e": {"K": 0.8, "U": 1.98, "Ti": 1.57, "S": -1.32}, "mean_basin_volumes_Å3": {"K": 20.9, "U": 20.7, "Ti": 11.9, "S": 31.0}}, "ground_state": {"method": "r²SCAN", "program": "our DFT code", "energy_above_hull_meV_per_atom": 34, "magnetic_order": "ferromagnetic", "kind_of_order_is_decided_in_this_method": false}, "notes_on_the_results": {"notes": ["The remaining notes are on the crystal's structure and ground state.", "The magnetic order is undecided, since the lowest states are too close to rank with confidence."]}, "run_times": {"this_property": ["Our DFT code, r²SCAN single point with Bader charges (12 atoms, 294 k-points, spin-polarised): 2.4 min on 16 vCPUs (Intel Xeon)."]}}